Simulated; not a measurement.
{"formula": "CaNb3S6", "space_group": "P6_322", "property": "electric field gradients and quadrupole couplings", "method": {"name": "r²SCAN", "program": "dft", "known_error": "In our tests on 74 crystals, 83 quadrupole couplings of various elements lay typically 10% from the measured ones, and within 25% four times in five, though small ones can be far off."}, "notes": ["The gradients are for atoms at rest. Vzz is the tensor's principal value of largest size. A coupling is the size of eQVzz/h, for the isotope's tabulated quadrupole moment Q (Stone, IAEA, INDC(NDS)-0833, 2021). A site's number counts its element's sites in the structure's order."], "caution": "Some of these results are doubtful; see the notes after them.", "values": {"sites": {"Ca": {"Vzz_1e21_V_per_m2": -2.76, "asymmetry": 0.0, "isotope": "43Ca", "quadrupole_coupling_size_MHz": 2.73, "highest_NQR_line_MHz": 0.584}, "Nb1": {"Vzz_1e21_V_per_m2": -3.97, "asymmetry": 0.0, "Vzz_axis": "along c", "isotope": "93Nb", "quadrupole_coupling_size_MHz": 30.7, "highest_NQR_line_MHz": 5.12}, "Nb2": {"Vzz_1e21_V_per_m2": -4.39, "asymmetry": 0.0, "Vzz_axis": "along c", "isotope": "93Nb", "quadrupole_coupling_size_MHz": 34.0, "highest_NQR_line_MHz": 5.66}, "S": {"Vzz_1e21_V_per_m2": -2.47, "asymmetry": 0.43, "isotope": "33S", "quadrupole_coupling_size_MHz": 4.15, "highest_NQR_line_MHz": 2.14}}}, "structure": {"cell": {"a": 5.835, "c": 14.247}, "sites": [["Ca", "2c", "1/3", "2/3", 0.25], ["Nb", "2a", 0, 0, 0], ["Nb", "4f", "1/3", "2/3", 0.5005], ["S", "12i", 0.0016, 0.3329, 0.6088]], "relaxed_in": "r²SCAN", "starting_structure": "a guess, made by putting other elements into another crystal's structure, and relaxing or resizing it with learned potentials"}, "ground_state": {"method": "r²SCAN", "program": "dft", "energy_above_hull_meV_per_atom": 0, "magnetic_order": "none"}, "notes_on_the_results": {"notes": ["By Löwdin's projections, Nb1's d orbitals hold 4.13 electrons, and dxy + dx²−y² − (dxz + dyz)/2 − dz² is +0.06, with z along the axis of Vzz; Nb2's d orbitals hold 4.13 electrons, and dxy + dx²−y² − (dxz + dyz)/2 − dz² is +0.02, with z along the axis of Vzz. These counts move charge from anions to cations, so they compare only between sites with like neighbours, and to about 0.03 electron. A positive imbalance makes Vzz more positive, but uneven p orbitals, which aren't counted, often outweigh it.", "At Ca and S, a coarser mesh of k-points may change the gradient by up to a quarter, or by 0.04 × 10²¹ V/m² where it is small."]}, "run_times": {"this_property": ["r²SCAN single point with electric field gradients, 2 runs (20 atoms): 14 s (324 k-points) and 17 s (605 k-points) on 16 vCPUs (AMD EPYC).", "r²SCAN single point (20 atoms, 324 k-points): 20 s on 16 vCPUs (AMD EPYC).", "Together these used 14 vCPU-minutes."]}}